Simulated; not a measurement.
{"formula": "Mg6TiO8", "space_group": "Fm-3m", "property": "point defect", "of": {"defect": "Li on Mg's site"}, "method": {"name": "DD-RSH-CAM supercell at one k-point, with the atoms held where r²SCAN left them after a search in PBEsol (or, for a state with two separate holes, where PBEsol+U then moved them), and corrected for its size", "program": "VASP 6.6.1, with our DFT code for the band gap and the permittivities, and pydefect 0.10.1 for the correction", "known_error": "Four deep acceptors' levels were 0.4 to 1.2 eV deeper than measured. No level for a second hole on a separate O was checked against measurement."}, "notes": ["Charges from +1 to −1 were calculated, in a supercell of 90 atoms whose images lie 10.3 Å apart. There, at one mean-value k-point, away from Γ, VASP relaxed ten defect structures with PBEsol, and then, with r²SCAN, the best at each charge that the defect held. A relaxation stops, often at its first step in the second functional, once it is predicted to gain under 4 meV more in the first or 8 meV in the second, and that gain is counted. One that runs out of steps may have up to 50 meV left. The size correction (after Kumagai and Oba) uses a static permittivity of 11.9.", "VASP then ran DD-RSH-CAM on three of the defect's structures and on the perfect cell, with the atoms held. Those are the states that were stable in r²SCAN or might become so, and the hybrid hasn't tested any other charge. The valence-band top is the perfect cell's highest level, moved by r²SCAN's step from its k-point to the true top, and the gap of 7.8 eV is DD-RSH-CAM's by our DFT code. DD-RSH-CAM's share of exact exchange falls from 100% at short range to 30% at long range, which is the inverse of the crystal's electronic permittivity, and is half way between at 0.3 Å. Where a band edge is made of d levels whose shell isn't full, DD-RSH-CAM's gap can be far too wide: by 1 to 3 eV in the monoxides from MnO to NiO (Liu et al., 2020, J. Phys.: Condens. Matter 32, 015502). In our tests it is 0.7 eV too wide in TiO₂, whose shell is empty, and in LiCoO₂, whose cobalt has no moment, it is 6.5 eV where HSE06 gives 4.2.", "The remaining notes are on the crystal's structure and ground state.", "In a wide-gap oxide of Ti, V, Nb, Ta, Mo or W, the gap in r²SCAN is typically 0 to 15% below the measured edge of absorption, by our tests."], "caution": "Some of these results are doubtful; see the notes after them.", "structure": {"cell": {"a": 8.427}, "sites": [["Mg", "24d", 0, 0.25, 0.25], ["Ti", "4a", 0, 0, 0], ["O", "8c", 0.25, 0.25, 0.25], ["O", "24e", 0.2319, 0, 0]], "relaxed_in": "r²SCAN", "starting_structure": "a calculated one, made by putting other elements into a structure from the Materials Project or the Crystallography Open Database and relaxing it with the learned potential PET-OMat"}, "values": {"host_band_gap_eV": 7.76, "stable_charges": [1, 0, -1], "further_charges_may_be_stable": true, "transition_levels": [{"charges": "+1/0", "above_valence_band_eV": 1.49, "below_conduction_band_eV": 6.26}, {"charges": "0/-1", "above_valence_band_eV": 1.91, "below_conduction_band_eV": 5.85}]}, "ground_state": {"method": "r²SCAN", "program": "our DFT code", "energy_above_hull_meV_per_atom": 32, "magnetic_order": "none"}, "notes_on_the_results": {"notes": ["At a charge of +1, DD-RSH-CAM was also run on a state with two holes on separate O atoms and parallel spins, which PBEsol and r²SCAN seldom keep. For its structure, VASP relaxed the state at a charge of 0 in PBEsol with a Hubbard U of 7 eV on O's 2p shell. It then started a second hole on each of two likely O atoms nearby, in turn, and kept the lowest result. The atoms' moves as that hole settled were added to the structure that the hybrid has at 0, and the atoms were held there. No energy here includes the U. With its holes 4.5 Å apart, and 2.2 and 2.3 Å from the defect, it lies 0.57 eV below the search's own state at a charge of +1, and so is the one that counts. The search's state has no spin, and holds both holes in an O–O bond of 1.57 Å, a peroxide. The search may have missed a peroxide on another pair of O atoms that is lower than either state. That would put the second hole's level further above the valence-band top, and could leave the charge between the two levels unstable. The separate holes were calculated on no other pair of O atoms, nor with opposed spins, so a state with two holes may lie lower than any here. Nor was a third hole started on a further O, which might add a level.", "As the Fermi level rises through the gap, the defect's charge goes from +1 to 0, then −1. (+1/0) lies 1.49 eV above the valence-band top and 6.26 eV below the conduction-band bottom. (0/−1) lies 1.91 eV above the valence-band top and 5.85 eV below the conduction-band bottom.", "Counting from the valence-band top, the study from r²SCAN's energies, in HSE06's gap of 5.5 eV, has (0/−1) at 1.27 eV. That puts (0/−1) 4.20 eV below HSE06's conduction-band bottom. That study's energy at a charge of 0 isn't plain r²SCAN's, whose self-interaction tends to spread a carrier. The trapped hole's energy is taken from its orbital, as calculated in the same structure without that carrier.", "At a charge of −1, it has 6 O at 2.14 to 2.20 Å, where Mg had 6 O at 2.11 Å. At a charge of 0, with one unpaired electron and 86% of the atoms' spin on two O, it has 6 O at 2.01 to 2.45 Å, where Mg had 6 O at 2.11 Å. At a charge of +1, with two unpaired electrons and 70% of the atoms' spin on two O, it has 6 O at 2.12 to 2.27 Å, where Mg had 6 O at 2.11 Å.", "At a charge of 0, DD-RSH-CAM leaves a force of 1.0 eV/Å, net of any in the perfect cell, on an atom, so that state might gain up to some tenths of an eV by relaxing. With self-interaction taken out, the study in r²SCAN traps a hole 1.27 eV from the valence-band top, at a charge of 0. Methods can differ by half an eV or more on such a carrier, even on one structure.", "Except in the state with two separate holes, each charge's spin was chosen at a k-point that splits degenerate levels, and in PBEsol unless another came close there, so a higher one may be the true one. Only the nearest neighbours are listed, so longer bonds may be left out.", "In the study in r²SCAN, the defect traps its first hole 0.69 eV more deeply than the perfect crystal does, and in the hybrid it binds its second 0.42 eV less deeply than its first. So the last hole at a charge of +1 may be bound hardly more deeply, if at all, than one that traps itself in the perfect crystal: it may belong or pass to the host, and that charge may not be stable."]}, "run_times": {"this_property": ["Our DFT code, r²SCAN DFPT permittivity and Born charges with their ground state (15 atoms, 4×4×4 k-mesh, further k-points of its own for the field's response): 9 s on 4 vCPUs (AMD EPYC).", "Our DFT code, RPA@r²SCAN dielectric matrix at one q-point with its ground state (15 atoms, 4 k-points, 1,343 empty bands, 150 eV screening cutoff): 11 s on 16 vCPUs (AMD EPYC).", "Our DFT code, DD-RSH-CAM single point (15 atoms, 4×4×4 k-mesh): 15 s on 16 vCPUs (AMD EPYC).", "Our DFT code, DD-RSH-CAM's screened stand-in single point with band energies (15 atoms, 4×4×4 k-mesh, bands at 1 k-point): 23 s on 16 vCPUs (AMD EPYC).", "Our DFT code, r²SCAN single point (15 atoms, 4×4×4 k-mesh): 7 s on 4 vCPUs (AMD EPYC).", "Our DFT code, HSE06 single point with band energies (15 atoms, 4×4×4 k-mesh, bands at 1 k-point): 16 s on 16 vCPUs (AMD EPYC).", "Our DFT code, r²SCAN single point with band energies (15 atoms, 5×5×5 k-mesh, bands at 4 k-points): 6 s on 4 vCPUs (AMD EPYC).", "Our DFT code, r²SCAN DFPT Γ-point phonons, permittivity and Born charges with their ground state (15 atoms, 4×4×4 k-mesh, further k-points of its own for the field's response): 20 s on 16 vCPUs (AMD EPYC).", "pydefect, finite-size charge corrections, 16 runs: 2 to 5 s each on 4 vCPUs, summing to 44 s.", "Its runs, timed or not, include those on the perfect crystal, and the semilocal search for the defect's structures."]}}